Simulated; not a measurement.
{"formula": "Cs2ZrCl6", "space_group": "Fm-3m", "property": "phonon spectrum", "method": {"name": "harmonic phonons by finite displacements in r²SCAN+rVV10", "program": "The DFT code for the forces and phonopy 4.13 for the interpolation, with our own scripts for the force constants and sums", "known_error": "In our tests of r²SCAN on insulators without moments, the highest optical frequency at Γ, without any longitudinal shift, was typically 1.3% from the measured one (91 crystals) and the entropy at 298 K 1.2% (62), with nine in ten within about 6 and 4%, but one soft polar mode was 30% too low."}, "notes": ["The force constants are from frozen waves at 6 distinct wavevectors, on a superlattice that is at least 20 Å across.", "The LO–TO splitting is from Born charges and ε∞ found by perturbation theory with r²SCAN.", "The optical frequencies at Γ are without the shift of the longitudinal modes.", "The sums over the modes are given whether or not the crystal survives to each temperature, and leave out anharmonicity and thermal expansion.", "An instability between the calculated wavevectors could be missed, as could a weak one to a uniform strain.", "The Debye temperature is that of a Debye spectrum with the same mean frequency, and can lie far from the usual one, which rests on the sound waves.", "The dispersion's lines are in the reciprocal axes of the conventional cell, and run from Γ up to the wave that doubles the primitive cell. A point with * is interpolated, which is least sure for the lowest branches, and can make a real mode imaginary. At ζ = 0 the longitudinal modes have their shift for that direction.", "The remaining notes are on the crystal's structure and ground state.", "The gap of a halide in r²SCAN+rVV10 is typically 25 to 35% too narrow, by our tests."], "values": {"has_imaginary_modes": false, "highest_frequency_cm-1": 344, "optical_frequencies_at_gamma_cm-1": [55, 55, 55, 62, 62, 62, 71, 71, 71, 105, 105, 105, 152, 152, 152, 162, 162, 162, 257, 257, 306, 306, 306, 324], "highest_longitudinal_frequency_at_gamma_cm-1": 343, "frequencies_at_zone_boundary_cm-1": {"L": [29, 29, 49, 49, 54, 64, 69, 69, 70, 72, 78, 78, 99, 111, 111, 149, 149, 159, 159, 163, 164, 264, 264, 295, 295, 321, 344], "X": [41, 41, 47, 47, 53, 64, 68, 69, 69, 69, 86, 86, 108, 108, 109, 152, 152, 156, 156, 158, 166, 257, 279, 306, 306, 316, 320]}, "dispersion_cm-1": {"(ζ, 0, 0)": {"ζ = 0": [0, 0, 0, 55, 55, 55, 62, 62, 62, 71, 71, 81, 105, 105, 105, 152, 152, 162, 162, 162, 165, 257, 257, 306, 306, 324, 343], "ζ = 1/2": [26, 26, 40, 52, 52, 54, 63, 68, 68, 76, 76, 79, 106, 106, 107, 152, 152, 159, 159, 162, 164, 257, 265, 306, 306, 321, 332], "ζ = 1": [41, 41, 47, 47, 53, 64, 68, 69, 69, 69, 86, 86, 108, 108, 109, 152, 152, 156, 156, 158, 166, 257, 279, 306, 306, 316, 320]}, "(ζ, ζ, 0)": {"ζ = 0": [0, 0, 0, 55, 55, 55, 62, 62, 62, 71, 71, 81, 105, 105, 105, 152, 152, 162, 162, 162, 165, 257, 257, 306, 306, 324, 343], "ζ = 1/2": [28, 38, 49, 50, 51, 57, 66, 70, 73, 75, 77, 78, 103, 108, 111, 149, 152, 157, 159, 162, 164, 262, 264, 295, 308, 321, 335], "ζ = 1": [41, 41, 47, 47, 53, 64, 68, 69, 69, 69, 86, 86, 108, 108, 109, 152, 152, 156, 156, 158, 166, 257, 279, 306, 306, 316, 320]}, "(ζ, ζ, ζ)": {"ζ = 0": [0, 0, 0, 55, 55, 55, 62, 62, 62, 71, 71, 81, 105, 105, 105, 152, 152, 162, 162, 162, 165, 257, 257, 306, 306, 324, 343], "ζ = 1/4*": [20, 20, 38, 52, 52, 54, 66, 66, 67, 74, 74, 79, 102, 108, 108, 150, 150, 161, 161, 162, 166, 259, 259, 302, 302, 322, 344], "ζ = 1/2": [29, 29, 49, 49, 54, 64, 69, 69, 70, 72, 78, 78, 99, 111, 111, 149, 149, 159, 159, 163, 164, 264, 264, 295, 295, 321, 344]}}, "density_of_states": {"bin_width_cm-1": 20, "percent_of_modes": [1, 6, 14, 21, 3, 11, 0, 14, 8, 0, 0, 0, 2, 6, 2, 7, 5, 1]}, "mean_frequency_cm-1": 139, "mean_frequency_by_element_cm-1": {"Cs": 55, "Zr": 179, "Cl": 161}, "debye_temperature_of_the_mean_frequency_K": 267, "widest_gap_cm-1": 91, "branch_groups": [{"branches": 12, "range_cm-1": [0, 86], "kinetic_energy_percent": {"Cs": 49, "Cl": 41}}, {"branches": 3, "range_cm-1": [99, 111], "kinetic_energy_percent": {"Cl": 98}}, {"branches": 6, "range_cm-1": [149, 166], "kinetic_energy_percent": {"Cl": 88, "Zr": 11}}, {"branches": 2, "range_cm-1": [257, 279], "kinetic_energy_percent": {"Cl": 99}}, {"branches": 4, "range_cm-1": [295, 344], "kinetic_energy_percent": {"Cl": 71, "Zr": 29}}], "zero_point_energy_meV_per_atom": 25.9, "vibrational_free_energy_meV_per_atom": {"50 K": 24, "100 K": 18, "200 K": -9, "298 K": -47, "600 K": -206, "1000 K": -476}, "vibrational_entropy_J_per_K_mol_atoms": {"50 K": 7.9, "100 K": 18.1, "200 K": 32.2, "298 K": 41.4, "600 K": 58.4, "1000 K": 71.0}, "isochoric_heat_capacity_J_per_K_mol_atoms": {"50 K": 11.3, "100 K": 17.8, "200 K": 22.4, "298 K": 23.7, "600 K": 24.6, "1000 K": 24.8}, "isochoric_specific_heat_at_298_K_J_per_g_K": 0.374, "mean_on_site_force_constant_N_per_m": {"Cs": 27, "Zr": 243, "Cl": 71}, "rms_displacement_along_one_axis_at_298_K_Å": {"Cs": 0.162, "Zr": 0.136, "Cl": 0.163}, "rms_displacement_along_one_axis_at_0_K_Å": {"Cs": 0.051, "Zr": 0.045, "Cl": 0.065}}, "structure": {"cell": {"a": 10.312}, "sites": [["Cs", "8c", 0.25, 0.25, 0.25], ["Zr", "4a", 0, 0, 0], ["Cl", "24e", 0.24, 0, 0]], "relaxed_in": "r²SCAN+rVV10", "starting_structure": "a measured one from the Crystallography Open Database"}, "ground_state": {"method": "r²SCAN+rVV10", "program": "dft", "energy_above_hull_meV_per_atom": 0, "magnetic_order": "none"}, "notes_on_the_results": {"notes": ["The zone's boundary is listed only where a wave doubles the cell. The softest mode there has 48% of its kinetic energy on Cs, 33% on Cl and 19% on Zr, and moves the atoms mostly across the wavevector."]}, "run_times": {"this_property": ["r²SCAN+rVV10 single point, 5 runs (9 atoms, 4×4×4 k-mesh): 8 to 20 s each on 4 vCPUs (AMD EPYC), summing to 78 s.", "r²SCAN+rVV10 single point, 18 runs: from 10 s (18 atoms, 32 k-points) to 23 s (36 atoms, 16 k-points) on 16 vCPUs (AMD EPYC), summing to 4.7 min.", "r²SCAN DFPT permittivity and Born charges with their ground state (9 atoms, 4×4×4 k-mesh, further k-points of its own for the field's response): 18 s on 4 vCPUs (AMD EPYC).", "phonopy, phonon spectrum and thermal properties from given force constants (9 atoms): 2 s on 4 vCPUs (AMD EPYC).", "phonopy, phonon density of states from given force constants (9 atoms): 2 s on 4 vCPUs (AMD EPYC).", "phonopy, phonon dispersion from given force constants (9 atoms): 1 s on 4 vCPUs (AMD EPYC).", "Together these used 81 vCPU-minutes."]}}